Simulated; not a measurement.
{"formula": "Mg7Rh2In2", "space_group": "Immm", "property": "orbital make-up of the electronic states", "method": {"name": "r²SCAN, with Löwdin's projections of the states", "program": "our DFT code", "known_error": "In our tests on 61 crystals, our DFT code and VASP agreed within 0.05 eV on a centre and 1 point on a share nine times in ten, but another choice of orbitals often changes a share by 10 to 60% of itself, and typically moves a centre by 0.1 eV, or by 0.3 for an early metal's d and 0.7 for a metal's p."}, "notes": ["Our DFT code projects the states on free atoms' orbitals, made orthogonal by Löwdin's method, and our own script averages over energy, so counts and shares are approximate.", "A shell's centre is the mean energy of the middle 80% of its filled states, over all its element's atoms, and its marks are the means around their 10% and 90% points. Its count includes its share of the bonds, so a formally empty shell has one too.", "Energies are from the Fermi level, and states are counted down to −12 eV, or −17 for In 5s and In 5p. A shell may have gaps between its marks, so its centre is a mean and needn't be a level. Weight in a distant band can pull a mark far out, and the centre too.", "Densities of states are of both spins, and are converged to about 5%, except beside narrow peaks and in dips. Those at the Fermi level are averaged over about 0.1 eV, so beside a steep edge they take in its tail.", "These states are calculated without spin–orbit coupling, which would split In 5p."], "caution": "Some of these results are doubtful; see the notes after them.", "values": {"filled_shells": {"Rh 4d": {"electrons_per_atom": 8.9, "centre_eV": -2.25, "lower_mark_eV": -3.3, "upper_mark_eV": -1.2}, "In 5s": {"electrons_per_atom": 1.5, "centre_eV": -5.78, "lower_mark_eV": -7.8, "upper_mark_eV": -2.3}, "In 5p": {"electrons_per_atom": 3.1, "centre_eV": -2.55, "lower_mark_eV": -5.4, "upper_mark_eV": -0.6}}, "states_at_the_fermi_level_per_eV_per_atom": 0.33, "mean_states_per_eV_per_atom_in_ranges_from_the_fermi_level": {"−1.5 to 0 eV": 0.43, "−0.3 to 0 eV": 0.33, "0 to 0.3 eV": 0.32, "0 to 1.5 eV": 0.34}, "shares_at_the_fermi_level_percent": {"In 5p": 26, "Rh 4d": 23, "In 5s": 3, "the rest": 47}, "states_at_the_fermi_level_per_eV_per_atom_of_its_element": {"Rh 4d": 0.43, "In 5s": 0.062, "In 5p": 0.48}}, "structure": {"cell": {"a": 4.421, "b": 8.694, "c": 11.286}, "sites": [["Mg", "2a", 0, 0, 0], ["Mg", "4j", 0.5, 0, 0.1646], ["Mg", "8l", 0, 0.2709, 0.1388], ["Rh", "4h", 0, 0.2795, 0.5], ["In", "4i", 0, 0, 0.3643]], "relaxed_in": "r²SCAN", "starting_structure": "a calculated one from the Alexandria database"}, "ground_state": {"method": "r²SCAN", "program": "our DFT code", "energy_above_hull_meV_per_atom": 57, "magnetic_order": "none"}, "notes_on_the_results": {"notes": ["Within 1.5 eV of the Fermi level the density of states, per eV and atom and averaged over about 0.1 eV, is highest (0.61) at the lower end of that range. Within 1.5 eV of the Fermi level it is lowest (0.29) at +0.70 eV.", "The rest of the states lies in shells that aren't named, such as most elements' outer s, or in no orbital, as between the atoms. At the Fermi level it is so large that the named shells are a poor description. Most metals' empty p shells aren't projected on, so their neighbours' counts and shares take in part of that weight."]}, "run_times": {"this_property": ["Our DFT code, r²SCAN single point with density of states (11 atoms, 9×9×9 k-mesh, 17×17×17 k-mesh for the density of states): 71 s on 16 vCPUs (AMD EPYC)."]}}